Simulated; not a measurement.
{"formula": "Na6Ni3MnSb2O12", "space_group": "P2", "property": "refractive index and optical absorption", "method": {"name": "r²SCAN+U by independent particles, moved to HSE06's gap, without excitons, local fields, phonons or spin–orbit coupling", "program": "dft", "known_error": "We have no test on magnets, and in our tests on 54 other crystals with direct gaps over 1.2 eV, it missed the refractive index measured below the gap by 3% on average."}, "notes": ["In a magnet one shift for all transitions is crude, and those within an ion's own shell, which colour many such crystals, are missing. If p, d or f levels of Sb form a band edge, spin–orbit coupling mixes them, which can brighten a weak or forbidden transition, though not one that parity forbids, and can shrink the spread between polarisations.", "The onsets share the error of HSE06's gap. In our tests on 44 magnetic insulators of 3d metals, HSE06 missed the measured gap, mostly an edge of absorption, by 0.7 eV on average, and was usually too wide.", "The remaining notes are on the crystal's structure and ground state.", "In our tests on oxides, the gap in r²SCAN with a U missed measured ones by 0.5 eV on average, and was about as often too wide as too narrow.", "r²SCAN+U can choose the wrong magnetic order, or give one to a crystal that really has none."], "caution": "Some of these results are doubtful; see the notes after them.", "values": {"refractive_index_at_long_wavelengths": 1.84, "electronic_permittivity": 3.38, "refractive_index_at_589_nm": 1.87, "refractive_index_at_589_nm_by_polarisation": {"perpendicular to the ab plane": 1.81, "along b": 1.9, "along a": 1.91}, "birefringence_at_long_wavelengths": 0.089, "birefringence_at_589_nm": 0.101, "abbe_number": 33, "onset_of_direct_absorption_at_1_per_μm_eV": 3.95, "onset_above_band_gap_eV": 1.12, "onset_of_direct_absorption_at_10_per_μm_eV": 5.27, "direct_absorption_at_589_nm_per_μm": 0, "efficiency_of_an_ideal_solar_cell_0.5_μm_thick_by_direct_absorption_percent": 0.4}, "structure": {"cell": {"a": 5.354, "b": 9.271, "c": 5.627, "beta": 108.5}, "sites": [["Na", "1a", 0, 0, 0], ["Na", "1a", 0, 0.3206, 0], ["Na", "1a", 0, 0.649, 0], ["Na", "1c", 0.5, 0.1487, 0], ["Na", "1c", 0.5, 0.4955, 0], ["Na", "1c", 0.5, 0.8271, 0], ["Ni", "1b", 0, 0.1576, 0.5], ["Ni", "1b", 0, 0.4888, 0.5], ["Ni", "1d", 0.5, 0.9911, 0.5], ["Mn", "1d", 0.5, 0.6575, 0.5], ["Sb", "1b", 0, 0.8269, 0.5], ["Sb", "1d", 0.5, 0.3208, 0.5], ["O", "2e", 0.2186, 0.6672, 0.709], ["O", "2e", 0.2286, 0.9843, 0.7039], ["O", "2e", 0.2423, 0.8295, 0.2919], ["O", "2e", 0.2514, 0.3231, 0.7035], ["O", "2e", 0.2694, 0.4759, 0.2916], ["O", "2e", 0.2734, 0.1634, 0.296]], "relaxed_in": "r²SCAN+U (U = 2.4 eV on Ni and 1.7 eV on Mn)", "starting_structure": "a calculated one from the Materials Project"}, "ground_state": {"method": "r²SCAN+U", "program": "dft", "energy_above_hull_meV_per_atom": 4, "magnetic_order": "ferrimagnetic", "kind_of_order_is_decided_in_this_method": false}, "notes_on_the_results": {"notes": ["Every transition is moved up by 0.96 eV, which makes the least direct gap 2.85 eV, as in HSE06. That is also its band gap, to within 0.02 eV. The calculated cell is nearly 2 copies of a smaller one, whose bands it folds together, so the least direct gap here may be an indirect gap of that smaller cell.", "The transition across r²SCAN+U's least direct gap, at Γ in this cell's folded zone, is forbidden or nearly so: its Kane energy 2|p|²/m is under 0.01 eV. The first transition at that point whose mean Kane energy is 1 eV or more lies 2.17 eV higher.", "Direct absorption that is under 1 per μm, but can still matter in a thick piece, begins at the least direct gap of 2.85 eV.", "Some polarisation reaches 1 per μm at 3.90 eV, but from 4.42 to 4.64 eV none does, and only at 5.10 eV do they all. The first polarisation lies at 6° from a and the last perpendicular to the ab plane, 82° apart. In between, the strongest absorption falls back to 0.56 per μm, at 4.46 eV.", "Up to 10 eV, the mean ε₂, smoothed by 0.1 eV, has peaks of 0.43 at 4.2 eV, 1.3 at 5.4 eV and 2.6 at 6.9 eV.", "Sunlight (AM1.5G) offers 2.9 mA/cm² above the band gap of 2.83 eV, of which a film 500 nm thick on a mirror, with no reflection at its front, absorbs 0.2. With only the radiative loss of a perfect absorber with that gap, a film's efficiency would be 0.4%.", "A weaker band lies below the main absorption, and the onset at 1 per μm may be either's.", "The remaining notes are on the crystal's structure and ground state.", "The magnetic order is undecided, since the lowest states are too close to rank with confidence."]}, "run_times": {"this_property": ["HSE06 single point with band energies (24 atoms, 32 k-points, bands at 1 k-point, spin-polarised): 71 s on 16 vCPUs (Intel Xeon 6975P-C).", "r²SCAN+U single point with independent-particle optics (24 atoms, 144 k-points, 196 bands, k·p interpolation between the k-points, spin-polarised): 74 s on 16 vCPUs (AMD EPYC).", "r²SCAN+U single point with independent-particle optics (24 atoms, 144 k-points, 1 k-point for the optics, 53 empty bands, spin-polarised): 2.8 min on 16 vCPUs (Intel Xeon).", "Together these used 83 vCPU-minutes."]}}